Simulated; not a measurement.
{"formula": "KNiSnS3", "space_group": "P2_1/m", "property": "relaxed structure and formation energy", "method": {"name": "r²SCAN", "program": "dft", "known_error": "On magnetic metals in our tests, it missed measured formation enthalpies by 0.08 eV per atom and volumes by 2% on average. Its competing phases and elements may have used any of our builds. Put on one zero, their energies agreed within 0.13 meV per atom in nine of ten, but about one magnetic run in fifty ended in another state."}, "notes": ["A learned potential took the relaxation's first steps, and DFT finished it. No distortion of lower symmetry was looked for, except any that an order of spins or orbitals brings, so the crystal may be unstable against one.", "The values with spin–orbit coupling rest on a further run, with no atom moved and the spins started along c. All the others leave it out.", "The hull is built from a list of measured and predicted phases of these elements, in the same method. Most of those were relaxed by a learned potential and then loosely by DFT, which in a few left the potential's cell as it was.", "In our tests the cohesive energies of 22 transition metals missed by 0.4 eV per atom on average, and a compound carries its elements' errors in proportion.", "A label such as S1 counts that element's sites, in the structure's order.", "Our list of phases has no other structure of this formula, so none was compared.", "r²SCAN can give a metal moments that are too large, or that the real one lacks, and can choose the wrong order."], "caution": "Some of these results are doubtful; see the notes after them.", "structure": {"cell": {"a": 8.741, "b": 3.864, "c": 8.786, "beta": 107.45}, "sites": [["K", "2e", 0.1933, 0.25, 0.2423], ["Ni", "2e", 0.0701, 0.25, 0.5766], ["Sn", "2e", 0.6682, 0.25, 0.1465], ["S", "2e", 0.1292, 0.25, 0.8512], ["S", "2e", 0.5432, 0.25, 0.8427], ["S", "2e", 0.8041, 0.25, 0.4506]], "relaxed_in": "r²SCAN", "before_relaxation": {"source": "a calculated one from the Alexandria database", "space_group": "P2_1/m", "cell": {"a": 8.777, "b": 3.935, "c": 8.885, "beta": 106.87}, "sites": [["K", "2e", 0.1882, 0.25, 0.235], ["Ni", "2e", 0.0763, 0.25, 0.5737], ["Sn", "2e", 0.6677, 0.25, 0.1434], ["S", "2e", 0.1286, 0.25, 0.8461], ["S", "2e", 0.5436, 0.25, 0.8407], ["S", "2e", 0.8144, 0.25, 0.4494]]}}, "values": {"formation_energy_eV_per_atom": -0.738, "energy_above_hull_meV_per_atom": 54, "cohesive_energy_eV_per_atom": 3.68, "band_gap_eV": 0.0, "states_at_fermi_level_per_eV_per_atom": 0.15, "unenhanced_sommerfeld_coefficient_mJ_per_K2_per_mol_of_atoms": 0.34, "density_g_per_cm3": 3.67, "volume_Å3_per_atom": 23.59, "magnetic_order": "antiferromagnetic", "kind_of_order_is_decided_in_this_method": true, "net_moment_μB_per_formula_unit": 0.0, "formation_energy_with_spin_orbit_eV_per_atom": -0.735, "band_gap_with_spin_orbit_eV": 0.0, "states_at_fermi_level_with_spin_orbit_per_eV_per_atom": 0.14, "dimensions_of_bonding": 3, "is_polar": false, "nearest_neighbours_Å": {"Ni–S": 2.26, "Sn–S": 2.56, "K–S": 3.26}, "neighbours": {"K": "7 S (2 at 3.26 and 5 at 3.31 Å)", "Ni": "4 S (1 at 2.26, 2 at 2.27 and 1 at 2.31 Å) and 2 Ni at 2.46 Å [NiS₄ tetrahedron, angles 98 to 117°]", "Sn": "6 S at 2.56 to 2.69 Å [SnS₆ octahedron, angles 84 to 95°]", "S1": "1 Ni at 2.31 Å, 2 Sn at 2.62 Å and 3 K at 3.31 Å", "S2": "3 Sn (1 at 2.56 and 2 at 2.69 Å) and 2 K at 3.26 Å", "S3": "3 Ni (1 at 2.26 and 2 at 2.27 Å), 1 Sn at 2.58 Å and 2 K at 3.31 Å"}, "shortest_distances_of_other_pairs_Å": {"Ni–Sn": 3.4, "K–Ni": 3.42, "Sn–Sn": 3.8, "K–K": 3.86}, "lowest_mixture_of_other_formulas": [{"formula": "KSnS2", "space_group": "Pnma", "share_of_atoms": 0.667, "formation_energy_eV_per_atom": -0.945, "structure_is_from": "Alexandria"}, {"formula": "NiS", "space_group": "P6_3/mmc", "share_of_atoms": 0.333, "formation_energy_eV_per_atom": -0.486}], "energy_above_that_mixture_meV_per_atom": 54}, "notes_on_the_results": {"notes": ["The states at the Fermi level are averaged over about 0.1 eV. Its bands overlap so little that this average may be what gives it most of them, so they and the Sommerfeld coefficient are only rough.", "Through its 4 S, Ni shares edges with 2 Ni and 2 Sn, and corners with 2 Ni (Ni–S–Ni 117°) and 1 Sn. Through its 6 S, Sn shares edges with 2 Ni and 4 Sn, and a corner with 1 Ni. That count leaves out K.", "The formation energy is relative to bcc K, ferromagnetic fcc Ni, grey Sn and orthorhombic S₈.", "The pattern of the opposed spins is in doubt, since the order that was lowest in rougher runs seems to lack a change of structure by which the ground state gained.", "In its magnetic order, a distortion shifts atoms by up to 0.06 Å, which is averaged out in the structure that is given. Before that averaging, half of Ni has 4 S (2 at 2.27, 1 at 2.29 and 1 at 2.30 Å) and half has 4 S (1 at 2.24, 2 at 2.26 and 1 at 2.32 Å).", "Any gap is under 0.05 eV, as the valence and conduction bands touch or nearly do.", "With spin–orbit coupling it has no gap, as the valence and conduction bands touch. Without it there is none, as they touch.", "Its bands, in r²SCAN, touch or overlap only slightly, and that functional can close a real gap."]}, "run_times": {"relaxation_and_ground_state": ["The learned potential PET-OMat, first guess at the structure, which DFT may not use (12 atoms): 10 s on 4 vCPUs (AMD EPYC).", "r²SCAN single point, 2 runs (12 atoms): 21 s (112 k-points, light settings) and 25 s (36 k-points, spin-polarised) on 4 vCPUs (Intel Xeon).", "r²SCAN single point, 20 runs (spin-polarised): from 12 s (12 atoms, 128 k-points, light settings) to 3.8 min (48 atoms, 96 k-points) on 16 vCPUs, summing to 14 min.", "r²SCAN relaxation, 4 runs (spin-polarised): from 36 s (12 atoms, 144 k-points, 7 steps) to 9.6 min (48 atoms, 48 k-points, 9 steps) on 16 vCPUs, summing to 19 min.", "r²SCAN single point with band energies, 3 runs (48 atoms, 96 k-points, spin-polarised): from 3.4 min (bands at 15 k-points) to 10 min (bands at 155 k-points) on 16 vCPUs (Intel Xeon), summing to 20 min.", "r²SCAN single point with density of states (48 atoms, 3×3×3 k-mesh, 6×6×6 k-mesh for the density of states, spin-polarised): 11 min on 16 vCPUs (Intel Xeon).", "r²SCAN+SOC single point with density of states (48 atoms, 3×3×3 k-mesh, 6×6×6 k-mesh for the density of states): 3.8 h on 16 vCPUs (Intel Xeon).", "r²SCAN+SOC single point with band energies (48 atoms, 3×3×3 k-mesh, bands at 11 k-points): 4.1 min on 16 vCPUs (Intel Xeon).", "Together these used 79 vCPU-hours."]}}